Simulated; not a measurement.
{"formula": "Nb4SnGeB2", "space_group": "P-6m2", "property": "optical response and colour of a metal", "method": {"name": "r²SCAN", "program": "dft", "known_error": "In our tests on 21 metals, its reflectance near 633 nm missed the measured one by 4 percentage points in the median, but by 19 to 28 in copper, TiN and AuAl₂, and in an earlier test by 38 in VN."}, "notes": ["The spectrum is that of independent particles, without local fields or spin–orbit coupling. The free electrons' damping isn't calculated, but taken as 0.1 eV. The transitions between bands are smeared by 0.1 eV, and their lifetimes, which would smooth peaks and dips, are left out.", "A reflectance is a flat surface's at normal incidence, and the colour is that of its mirror reflection in daylight. They and ε are means over polarisations. The film is free-standing and has that mean ε, and the sunlight is AM1.5G. The sphere is far smaller than the wavelength, and a value for a range is a mean over photon energy. The dip is the lowest clear local minimum from 390 to 750 nm, and its place is only rough.", "The lowest plasmon is taken as the first energy at which ε₁ rises through zero with an ε₂ under 2, or under 5 if that zero is sharp. The strongest peak of energy loss can lie far higher. Over 8 eV ε₁ often grazes zero, so the plasmon can be many eV wide, and another zero could have counted. Its energy hasn't been tested against measurement.", "The remaining notes are on the crystal's structure and ground state.", "r²SCAN puts grey tin, the reference for Sn, about 0.1 eV per atom too far below white tin, the metal (against the real difference in Mehl et al., arXiv:2010.07168). So a metal's formation energy can be about 0.1 eV too high for each Sn atom, as our fit to measured intermetallics also finds, with a wide scatter. That changes its energy above the hull only where elemental Sn is a competing phase."], "structure": {"cell": {"a": 3.306, "c": 13.245}, "sites": [["Nb", "2g", 0, 0, 0.3558], ["Nb", "2h", "1/3", "2/3", 0.1704], ["Sn", "1a", 0, 0, 0], ["Ge", "1d", "1/3", "2/3", 0.5], ["B", "2i", "2/3", "1/3", 0.2626]], "relaxed_in": "r²SCAN", "starting_structure": "a calculated one from the Open Quantum Materials Database"}, "values": {"unscreened_plasma_energy_of_free_electrons_eV": 3.76, "least_unscreened_plasma_energy_over_polarisations_eV": 3.55, "polarisation_of_plasmon_and_onset": "none, as they are those of the mean ε", "lowest_plasmon_eV": 19.57, "interband_onset_eV": null, "reflectance_percent": {"450 nm": 50, "550 nm": 46, "633 nm": 44, "650 nm": 45}, "permittivity_at_633_nm": {"ε1": 7.7, "ε2": 15}, "dip_in_reflectance": {"wavelength_nm": 610, "reflectance_percent": 44}, "interband_ε2": {"0.5 eV": 73, "0.75 eV": 34, "1 eV": 27, "1.25 eV": 20, "1.5 eV": 19, "2 eV": 15, "3 eV": 18, "5 eV": 14}, "colour_CIELAB": {"L*": 73, "a*": 0, "b*": -4, "C*": 4}, "sunlight_absorbed_by_an_opaque_piece_percent": 48, "daylight_through_a_10_nm_film_percent": 26, "width_of_hyperbolic_range_eV": 0.0, "absorption_of_a_small_sphere_in_water_um2_per_um3": {"400 to 700 nm": 11, "700 to 1350 nm": 5.8}, "mean_interband_ε2_from_800_to_2500_nm": 31}, "ground_state": {"method": "r²SCAN", "program": "dft", "energy_above_hull_meV_per_atom": 102, "magnetic_order": "none"}, "notes_on_the_results": {"notes": ["The free electrons' plasma energy is 3.76 eV (3.9 across c and 3.6 along c). The mean ε₁ first rises through zero at 1.15 eV, but with an ε₂ of 21 that is too damped to count as a plasmon. The lowest zero that is sharp, or has little loss, is the plasmon at 19.57 eV.", "Up to 8 eV, the mean ε₂ of the transitions between bands has local peaks of 74 at 0.5 eV and 21 at 2.7 eV. It is already over 1 at 0.3 eV, the lowest energy that is looked at, so no onset is given. A clear window, in which it stays under 1 just above the plasmon, is looked for only where the plasmon lies under 5 eV.", "At 633 nm, depending on the polarisation, it reflects 45% across c and 43% along c, a contrast of 2 points.", "The absorption of a small sphere of it in water has no strong, clear peak between 0.5 and 5 eV, but rises to 36 μm² per μm³ by 5 eV. The sphere's plasmon needs ε₁ near −3.5 and a small ε₂.", "From 4.21 eV to 5.06 eV, ε₁ is negative for one polarisation and positive for another, and that is the widest of several such stretches. But to count as hyperbolic it has to be larger in size than ε₂ in both, and no such range is 0.05 eV wide. Within that stretch it comes nearest at 4.63 eV, where ε is −2.7 + 14i across c and 3.0 + 16i along c."]}, "run_times": {"this_property": ["r²SCAN single point with independent-particle optics (8 atoms, 676 k-points, 103 bands, k·p interpolation between the k-points): 59 s on 4 vCPUs (AMD EPYC)."]}}